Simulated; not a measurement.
{"formula": "Rb2NaYbBr6", "space_group": "Fm-3m", "property": "relaxed structure and formation energy", "method": {"name": "r²SCAN+rVV10", "program": "dft", "known_error": "On compounds with a large volume per atom in our tests, it missed measured formation enthalpies by 0.06 eV per atom and volumes by 1.7% on average. Its competing phases and elements may have used any of our builds. Put on one zero, their energies agreed within 0.13 meV per atom in nine of ten, but about one magnetic run in fifty ended in another state."}, "notes": ["A learned potential took the relaxation's first steps, and DFT finished it. No distortion of lower symmetry was looked for, except any that an order of spins or orbitals brings, so the crystal may be unstable against one.", "The values with spin–orbit coupling rest on a further run, with no atom moved and the spins started along c. All the others leave it out.", "The hull is built from a list of measured and predicted phases of these elements, in the same method. Most of those were relaxed by a learned potential and then loosely by DFT, which in a few left the potential's cell as it was.", "The formation energy is relative to bcc Rb, bcc Na, fcc Yb and solid Br₂.", "Our list of phases has no other structure of this formula, so none was compared.", "r²SCAN binds trivalent Yb too weakly, by about 0.6 eV for each Yb atom beyond its usual error, and divalent YbCl₂ by 0.4, in our tests against measurement. It also puts Yb's filled 4f levels too high, which narrows the gap of a compound of divalent Yb or closes it.", "Its gap is called direct or indirect in the zone of the magnetic cell, which is twice as large as the crystal's primitive cell and folds its bands.", "Beside the open 4f shell of trivalent Ce, Eu or Yb, the gap in r²SCAN+rVV10 usually opens at the 4f levels, and was 4 to 8 times too narrow in our tests on five oxides.", "r²SCAN+rVV10 can choose the wrong magnetic order, or give one to a crystal that really has none."], "caution": "Some of these results are doubtful; see the notes after them.", "structure": {"cell": {"a": 11.064}, "sites": [["Rb", "8c", 0.25, 0.25, 0.25], ["Na", "4a", 0, 0, 0], ["Yb", "4b", 0.5, 0.5, 0.5], ["Br", "24e", 0.2537, 0, 0]], "relaxed_in": "r²SCAN+rVV10", "before_relaxation": {"source": "a guess, made by putting other elements into another crystal's structure, and relaxing or resizing it with learned potentials", "space_group": "Fm-3m", "cell": {"a": 11.147}, "sites": [["Rb", "8c", 0.25, 0.25, 0.25], ["Na", "4a", 0, 0, 0], ["Yb", "4b", 0.5, 0.5, 0.5], ["Br", "24e", 0.2542, 0, 0]]}}, "values": {"formation_energy_eV_per_atom": -1.928, "energy_above_hull_meV_per_atom": 14, "cohesive_energy_eV_per_atom": 3.32, "band_gap_eV": 0.29, "gap_is_direct": false, "least_direct_gap_eV": 0.33, "density_g_per_cm3": 4.15, "volume_Å3_per_atom": 33.86, "magnetic_order": "antiferromagnetic", "kind_of_order_is_decided_in_this_method": true, "net_moment_μB_per_formula_unit": 0.0, "formation_energy_with_spin_orbit_eV_per_atom": -1.935, "band_gap_with_spin_orbit_eV": 0.24, "dimensions_of_bonding": 3, "is_polar": false, "nearest_neighbours_Å": {"Yb–Br": 2.73, "Na–Br": 2.81, "Rb–Br": 3.91}, "neighbours": {"Rb": "12 Br at 3.91 Å [RbBr₁₂ cuboctahedron]", "Na": "6 Br at 2.81 Å [NaBr₆ octahedron]", "Yb": "6 Br at 2.73 Å [YbBr₆ octahedron]", "Br": "1 Yb at 2.73 Å, 1 Na at 2.81 Å and 4 Rb at 3.91 Å"}, "lowest_mixture_of_other_formulas": [{"formula": "Rb2YbBr5", "space_group": "Pnma", "share_of_atoms": 0.8, "formation_energy_eV_per_atom": -1.977, "structure_is_by_analogy": true}, {"formula": "NaBr", "space_group": "Fm-3m", "share_of_atoms": 0.2, "formation_energy_eV_per_atom": -1.8, "structure_is_from": "the Materials Project"}], "energy_above_that_mixture_meV_per_atom": 14}, "notes_on_the_results": {"notes": ["Through its 6 Br, Na shares corners with 6 Yb. Through its 6 Br, Yb shares corners with 6 Na. That count leaves out Rb.", "The relaxed crystal is itself among the listed phases, one built by analogy with a form of Rb₂NaYBr₆.", "A distortion to a lower symmetry strains the crystal by up to 1.1% and shifts atoms by up to 0.01 Å, which is averaged out in the structure that is given.", "Spin–orbit coupling changes the gap by at most a third, and on average narrows the direct gaps by under a third of the least one, so the bands are taken not to be inverted by it."]}, "run_times": {"relaxation_and_ground_state": ["The learned potential PET-MAD, first guess at the structure, which DFT may not use (10 atoms): 10 s on 4 vCPUs (Intel Xeon).", "r²SCAN+rVV10 single point, 6 runs (10 atoms): from 17 s (4×4×4 k-mesh, light settings) to 57 s (3×3×3 k-mesh, spin-polarised) on 4 vCPUs (Intel Xeon), summing to 4.3 min.", "r²SCAN+rVV10 single point, 2 runs (20 atoms, 32 k-points, spin-polarised, light settings): 27 to 33 s each on 16 vCPUs (Intel Xeon).", "r²SCAN+rVV10 relaxation, 3 runs (spin-polarised): from 41 s (10 atoms, 7×7×7 k-mesh, 2 steps) to 3.3 min (20 atoms, 150 k-points, 4 steps) on 16 vCPUs (Intel Xeon), summing to 5.4 min.", "r²SCAN+rVV10 single point, 2 runs (10 atoms, 4×4×4 k-mesh, spin-polarised, light settings): 12 to 20 s each on 4 vCPUs (Intel Xeon).", "r²SCAN+rVV10 single point, 3 runs (20 atoms, spin-polarised): from 14 s (32 k-points, light settings) to 19 s (64 k-points) on 16 vCPUs (Intel Xeon), summing to 48 s.", "r²SCAN+rVV10 relaxation, 2 runs (10 atoms, spin-polarised): 7 s (5×5×5 k-mesh, 2 steps) and 11 s (4×4×4 k-mesh, 5 steps) on 16 vCPUs (Intel Xeon).", "r²SCAN+rVV10 single point with band energies, 3 runs (20 atoms, spin-polarised): from 15 s (25 k-points, bands at 9 k-points) to 29 s (64 k-points, bands at 28 k-points) on 16 vCPUs (Intel Xeon), summing to 65 s.", "r²SCAN+rVV10+SOC single point with band energies, 2 runs (20 atoms, 25 k-points): 56 s (bands at 9 k-points) and 2.4 min (with a search for the band edges over many further k-points) on 16 vCPUs (Intel Xeon).", "Together these used 3.5 vCPU-hours."]}}